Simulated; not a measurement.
{"defect": "Cl in place of O", "place": "2.2 Å from the electrode's outer plane at interface 1", "stack": "amorphous Ta₂O₅ between TiN(001) electrodes with 5.2 more O per nm²", "series": ["Cl in place of O, in a stack of amorphous Ta₂O₅ between TiN(001) electrodes with 5.2 more O per nm², by its depth", "Impurities in place of O at interface 1, in a stack of amorphous Ta₂O₅ between TiN(001) electrodes with 5.2 more O per nm², by the element", "Cl in place of O at the interface, for amorphous Ta₂O₅ between electrodes, by the electrode"], "model": "The clean cell has 282 atoms and an area of 116 Å², with sides of 10.8 and 10.8 Å. It repeats the electrode and the oxide with no vacuum, so it's a shorted capacitor with two interfaces, whose outer planes of metal are 21.3 Å apart. The electrode is 5 atomic planes of rock-salt TiN(001). It has r²SCAN's lattice. The oxide has 6 O atoms beyond its formula for each interface. So thin a glass lies partly in layers along the electrodes. The learned potential PET-MAD melted the oxide and cooled it over 19 ps to its bulk's density, with springs that kept the electrode whole and the layers from mixing. r²SCAN took the lowest of 3 such stacks, tried 28 local disturbances on it (none of the last round lowered it by over 0.06 eV), and relaxed its atoms and period. It is one model, and a real interface has many structures. A barrier comes from a straight line through the oxide's inner potentials, extended towards the metal, though in a glass they can bend. ", "method": "Plane-wave PAW DFT, with waves that fade out about a cutoff of 510 eV and end at 561, a shifted 2×2×1 k-mesh and 0.2 eV of Gaussian smearing, extrapolated to none. The meta-GGA r²SCAN relaxed all the atoms. The screened hybrid HSE06, the meta-GGA LAK and the GGA PBEsol are single points on its structures. Each functional's last run had a search for lower electronic states, and a free spin unless a note says otherwise. A hybrid gives the oxide the widest gap of these, and is the least suited to the metal. The learned potential PET-MAD relaxed 13 starts at this site. r²SCAN relaxed 3 of the resulting forms. Before r²SCAN's lowest form was chosen, another learned potential relaxed 64 distortions of the best so far, and r²SCAN relaxed 1 of the new forms that it gave. The lattice is the clean stack's. Every formation energy includes r²SCAN's step to a 4×4×1 mesh, which is +0.05 eV. The oxide's band edges are its bulk's in the same functional, lined up by the potential at its inner atoms. A glass's lie in the tails of its bands. The cell is neutral, so any charge on the defect comes from the electrodes, whose Fermi level sets it. Every value is for this cell's 8.6 × 10¹³ defects per cm², with no correction to a lone defect. Inside the oxide that density favours smaller charges, lowers a positive defect's levels and raises a negative one's. No value has vibrations or temperature.", "known_errors": "Against 10 measured barriers for electrons, in stacks with stoichiometric interfaces, HSE06 was 1.34 eV off on average (42% of their size), mostly too low. That failed our check, as it did no better between like cases than predicting no change. Against 8 measured barriers for electrons, in stacks with oxidised interfaces, HSE06 was 0.80 eV off on average (25% of their size), mostly too low. That failed our check, as it did no better between like cases than predicting no change. A defect's shift of the barrier had the measured sign in 9 of 9 cases in HSE06, as a median over sites, though 7 of those medians were under 0.1 eV. No formation energy or size of a shift was checked. Where this model's barriers differ from a real gate's, a defect inside the oxide can take another charge there, and its energy differs by about its charge times that. In r²SCAN, doubling the cell's area (at one k-point) lowered the formation energies of charged defects inside the oxide by 0.07 to 0.21 eV in HfO₂ (four cases, averaging 3.5% of their mean size) and by 0.4 to 0.5 eV in SiO₂ (three, 23%). It moved two in amorphous Al₂O₃ by −0.1 and +0.7 eV, the second of which had rebuilt the small cell's glass, and two at an interface by up to 0.06 eV. A harder search, from other random starts, agreed within 0.02 eV in 22 of 23 sampled cases, and lowered one O vacancy in a glass by 1.4 eV (23%). Both used only PET-MAD. Further starts from another learned potential lowered 5 of 50 cases by over 0.1 eV, by a median of 0.4 eV (19%) and up to 4.8, and the method says whether this case had those. No search annealed, so a lower form can still be missed, above all in a glass.", "conventions": "A formation energy exchanges atoms with Cl₂ molecules and O₂ molecules. Edges and peaks count from the Fermi level, and the near atoms' places from the defect, with z rising through the oxide from interface 1 to 2. The barrier runs from the Fermi level to the oxide's conduction edge. The bands' shift fades towards a far electrode because the two are shorted. The barrier's shift follows that of the bands back to the nearer interface, and a positive one raises the electrode's effective work function. A peak is one in the density of Kohn–Sham states on the oxide's atoms near the defect, between −5 and +2.8 eV, and isn't a charge transition level. An orbital of both spins that lay wholly on those atoms would count as two states.", "the_site_in_the_clean_stack_in_r²SCAN": [{"atom": "O234", "bonds_angstrom": ["Ti 1.84", "Ta 1.89"], "bader_charge": -1.15}], "formation_energy_eV": {"HSE06": 2.94, "LAK": 3.03, "r²SCAN": 2.87, "PBEsol": 2.6}, "electron_barrier_of_the_clean_interface_eV": {"HSE06": 1.35, "LAK": 1.17, "r²SCAN": 1.09, "PBEsol": 0.96}, "shift_of_that_barrier_eV": {"HSE06": -0.08, "LAK": -0.07, "r²SCAN": -0.06, "PBEsol": -0.05}, "agreement_of_the_functionals": {"formation_energy": "the same sign in all, with a spread of 0.43 eV, or 15% of its mean size", "shift_of_the_barrier": "the same sign in all, with a spread of 0.03 eV, or 46% of its mean size"}, "relaxed_structure": {"r²SCAN": {"bonds_angstrom": {"Cl283": {"Ta157": 2.36, "Ti126": 2.42}}, "largest_move_of_a_host_atom_angstrom": {"within 5 Å": 0.44, "beyond": 0.13}, "near_atoms_angstrom": {"Cl283": [0.0, 0.0, 0.0], "Ta157": [0.05, 1.11, 2.08], "Ti126": [-0.37, 0.6, -2.32], "O209": [-1.77, 0.57, 1.84], "N122": [0.05, -1.54, -2.31], "O212": [2.63, -0.94, -0.15], "O181": [2.03, 1.03, 1.81], "N114": [1.72, 1.03, -2.3], "Ti125": [2.19, -1.09, -1.99], "O164": [-2.29, -2.21, -0.23], "N106": [-2.44, 0.14, -2.28], "Ti116": [-2.04, -1.96, -1.98], "N115": [-0.79, 2.65, -2.17], "O268": [0.27, -0.01, 3.51], "O174": [-0.48, -2.68, 2.29], "O264": [0.22, -3.6, -0.2], "Ta224": [3.49, 0.16, 1.09]}}}, "other_minima_without_the_electronic_search": {"r²SCAN": [{"eV_higher": 0.33, "bonded_to": "one Ta and one Ti"}]}, "electrons": {"HSE06": {"oxide_edges_nearest_the_defect_in_the_clean_stack_eV": {"valence": -3.42, "conduction": 1.36}, "those_edges_as_the_layer_of_defects_shifts_them_eV": {"valence": -3.52, "conduction": 1.27}, "peaks_that_it_adds_in_that_gap": [{"eV": -3.19, "state": "filled", "states_on_the_near_atoms": 0.7, "mostly_on": ["Cl283", "O212", "O209"]}], "bader_electrons_gained_by_the_electrode": 0.41, "bader_charges": {"Cl283": -0.62, "Ta157": 2.98, "Ti126": 1.99}, "their_changes_from_the_clean_stack": {"Ta157": -0.11, "Ti126": -0.15}, "spin_on_the_near_atoms_muB": 0.0, "shift_of_the_oxide's_bands_eV_by_distance_from_that_interface": {"4 Å": -0.09, "8 Å": -0.05, "11 Å": -0.04, "14 Å": -0.04, "17 Å": -0.01}}, "LAK": {"oxide_edges_nearest_the_defect_in_the_clean_stack_eV": {"valence": -2.74, "conduction": 1.18}, "those_edges_as_the_layer_of_defects_shifts_them_eV": {"valence": -2.82, "conduction": 1.09}, "peaks_that_it_adds_in_that_gap": [{"eV": -2.62, "state": "filled", "states_on_the_near_atoms": 0.5, "mostly_on": ["Cl283", "O212", "O164", "O209"]}], "bader_electrons_gained_by_the_electrode": 0.39, "bader_charges": {"Cl283": -0.65, "Ta157": 2.99, "Ti126": 2.0}, "their_changes_from_the_clean_stack": {"Ta157": -0.1, "Ti126": -0.14}, "spin_on_the_near_atoms_muB": 0.0, "shift_of_the_oxide's_bands_eV_by_distance_from_that_interface": {"4 Å": -0.08, "8 Å": -0.05, "11 Å": -0.04, "14 Å": -0.03, "17 Å": -0.01}}, "r²SCAN": {"oxide_edges_nearest_the_defect_in_the_clean_stack_eV": {"valence": -2.63, "conduction": 1.1}, "those_edges_as_the_layer_of_defects_shifts_them_eV": {"valence": -2.7, "conduction": 1.02}, "peaks_that_it_adds_in_that_gap": [{"eV": -2.47, "state": "filled", "states_on_the_near_atoms": 0.6, "mostly_on": ["Cl283", "O212", "O209"]}], "bader_electrons_gained_by_the_electrode": 0.39, "bader_charges": {"Cl283": -0.62, "Ta157": 2.91, "Ti126": 1.93}, "their_changes_from_the_clean_stack": {"Ta157": -0.1, "Ti126": -0.14}, "spin_on_the_near_atoms_muB": 0.0, "shift_of_the_oxide's_bands_eV_by_distance_from_that_interface": {"4 Å": -0.08, "8 Å": -0.04, "11 Å": -0.03, "14 Å": -0.03, "17 Å": -0.01}}, "PBEsol": {"oxide_edges_nearest_the_defect_in_the_clean_stack_eV": {"valence": -2.3, "conduction": 0.96}, "those_edges_as_the_layer_of_defects_shifts_them_eV": {"valence": -2.36, "conduction": 0.89}, "peaks_that_it_adds_in_that_gap": [{"eV": -2.13, "state": "filled", "states_on_the_near_atoms": 0.6, "mostly_on": ["Cl283", "O212", "O209"]}], "bader_electrons_gained_by_the_electrode": 0.37, "bader_charges": {"Cl283": -0.58, "Ta157": 2.77, "Ti126": 1.82}, "their_changes_from_the_clean_stack": {"Ta157": -0.11, "Ti126": -0.14}, "spin_on_the_near_atoms_muB": 0.0, "shift_of_the_oxide's_bands_eV_by_distance_from_that_interface": {"4 Å": -0.07, "8 Å": -0.04, "11 Å": -0.02, "14 Å": -0.02, "17 Å": -0.01}}}, "run_times": ["search of the defect's forms with the learned potential PET-MAD (282 atoms): 138 s on 16 vCPUs (Intel Xeon).", "relaxation with r²SCAN, 5 runs (282 atoms): 140 to 2,011 s each on 16 vCPUs (AMD EPYC, AMD EPYC 9755, Intel Xeon Platinum 8488C).", "single point with r²SCAN, 4 runs (282 atoms): 389 to 949 s each on 32 vCPUs (AMD EPYC, Intel Xeon).", "relaxations with a learned potential, and not DFT (282 atoms): 17 s on one shared H100.", "single point with HSE06 (282 atoms): 228 s on one H200.", "run in the DFT code that needed a larger machine (282 atoms): 3,642 s on 60 vCPUs (Intel Xeon).", "single point with HSE06 (282 atoms): 258 s on one H100.", "single point with LAK, 2 runs (282 atoms): 669 to 1,335 s each on 32 vCPUs (AMD EPYC, Intel Xeon).", "single point with PBEsol, 2 runs (282 atoms): 450 to 1,673 s each on 32 vCPUs (AMD EPYC, AMD EPYC 9755)."]}